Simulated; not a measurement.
{"step": "CHNH2* → NH2* + CH*", "face": "Ru(10-15)", "about": "Part of a network of reactions for the thermal atomic layer deposition of Ru on itself. The slab was cut from the crystal at rev-vdW-DF2's lattice (a = 2.711, c = 4.276 Å), and is 7.2 Å thick, with its lowest 50% of atoms held. It has narrow (0001) terraces, between steps of both close-packed sorts. In rev-vdW-DF2's tests of this slab with Cl, CO and an adatom, a finer k-mesh than the energies' moved an energy of adsorption by up to 0.01 eV (0.6%), a wider cell (where the site was the same) by 0.01 eV (0.6%), and more held layers by 0.13 eV (7.0%), where the percentages are of those energies' mean size.", "method": "Plane-wave PAW DFT in our DFT code. rev-vdW-DF2 made the structures and vibrations, from starts that learned potentials proposed, and r²SCAN+rVV10, optB88-vdW and RPBE are single points on those structures. optB88-vdW is close kin to rev-vdW-DF2, so their agreement shows little, and RPBE has no dispersion, so it binds large fragments too weakly. A star marks what is adsorbed. Each fragment is alone in its cell on a clean face, where a film that grows is crowded and rough. Energies are electronic, with no zero-point energy unless they say so. The slab is Ru80, with its lowest 40 atoms held, in a cell of 1.35 nm² by 22.5 Å, with a dipole correction. Its k-mesh is 2×2 shifted for structures and 3×3 for energies, which are extrapolated from a Gaussian smearing of 0.2 eV. Each energy had a search for lower electronic states. rev-vdW-DF2's also tested for a magnet, and the other methods have spin only where it found one. Wavenumbers are with the slab held still, so by the reduced mass the stretch of a bond to one of its atoms is too low, by up to about half where that atom is much the lighter. Reactants and products are each at their lowest found, and apart, from runs that aren't among those timed here. Atoms count as bonded within 1.22 times the sum of their covalent radii plus 0.1 Å, and hollows of different stacking aren't told apart.", "search": "The learned potential PET-MAD began 18 scans and 40 guesses with the bonds half made, and refined the lowest, which it also tried at 24 other places. Another learned potential climbed from 32 copies of the lowest tops. DFT tried 3 of the lowest paths, and a lower one may exist. Moves between sites and conformers are taken to be faster than the step. One calculator jumped between all these structures, which is the likely cause of any warning on its trajectory's energy.", "known_errors": ["Against 15 barriers of small molecules on Ru, Rh, Ir and NiAl, derived from measurements (three are those of functionals that match molecular beams, one of them RPBE), the mean absolute error was 0.41 eV (46% of the mean size) in rev-vdW-DF2, 0.50 (55%) in r²SCAN+rVV10, 0.35 (39%) in optB88-vdW and 0.16 (18%) in RPBE. On average rev-vdW-DF2 put the 7 from the gas 0.56 eV (77%) too low, the 5 splittings on the surface 0.29 eV (31%) too low and the 3 recombinations 0.28 eV (22%) too high. In rev-vdW-DF2, 29 differences between them of over 0.2 eV (0.87 on average) were 58% off, and 86% had the right sign. So rev-vdW-DF2 missed our pass mark (0.2 eV and 25%, with differences under 50% off and 85% right in sign). RPBE met it. Trends between faces are barely tested. No measured case had a halogen, a precursor or a large ligand, or was on Mo or a silicide.", "A random 162 steps were searched again on PET-MAD alone, about three times as hard and from another seed. In rev-vdW-DF2 its top was over 0.1 eV lower (about 14% of a typical barrier) in 24, and that much higher in 11. Only 10 of the lower ones were converged saddles that lead to the products, and those were at most 0.5 eV lower.", "As a test of the program alone, VASP made r²SCAN+rVV10 single points on the same structures for 1099 steps of smaller fragments without spin. Its barriers differed from our DFT code's by a mean 0.004 eV (0.6% of their mean size), and by at most 0.03."], "outcome": "The top is a saddle that was converged on DFT's forces, with a negative curvature along its mode. DFT relaxations from its two sides gave the structures before and after it. Those could stop at 0.05 eV/Å, so either may be a shelf and no true minimum.", "top_above_the_reactants_eV": {"rev-vdW-DF2": 0.96, "r²SCAN+rVV10": 1.0, "optB88-vdW": 0.96, "RPBE": 0.94, "range": "0.06 eV, 6% of their mean size (0.04 eV without RPBE)"}, "reaction_energy_eV": {"rev-vdW-DF2": -1.2, "r²SCAN+rVV10": -1.33, "optB88-vdW": -1.14, "RPBE": -1.11, "range": "0.22 eV, 18% of their mean size (0.19 eV without RPBE)", "signs": "agree"}, "rates": {"about": "By transition-state theory, at kT/h over the highest in free energy of the top and the two sides, with no tunnelling, diffusion or count of equivalent paths. Where two fragments meet, a constant is per site, and is to be multiplied by both coverages. The adsorbate's atoms vibrate harmonically on a rigid slab, with imaginary modes and those under 50 cm⁻¹ raised to that, which understates the entropy of what is loosely bound.", "°C": [200, 300, 400], "forward": {"rev-vdW-DF2_zero_point_change_to_the_top_eV": -0.12, "rev-vdW-DF2_prefactor_over_the_top_at_300_°C_per_s": "1.8e+13", "log10_rate_constant_per_s": {"rev-vdW-DF2": [4.2, 5.9, 7.1], "r²SCAN+rVV10": [3.8, 5.5, 6.8], "optB88-vdW": [4.2, 5.9, 7.0], "RPBE": [4.4, 6.0, 7.2], "range": [0.6, 0.5, 0.4], "range_without_RPBE": [0.4, 0.4, 0.3]}}, "backward": {"rev-vdW-DF2_zero_point_change_to_the_top_eV": -0.03, "rev-vdW-DF2_prefactor_over_the_top_at_300_°C_per_s": "1.2e+13", "log10_rate_constant_per_s": {"rev-vdW-DF2": [-9.7, -5.7, -2.8], "r²SCAN+rVV10": [-11.4, -7.1, -4.1], "optB88-vdW": [-9.1, -5.2, -2.4], "RPBE": [-8.5, -4.7, -2.0], "range": [2.9, 2.4, 2.1], "range_without_RPBE": [2.3, 1.9, 1.7]}}}, "in_rev-vdW-DF2": {"apart": {"CHNH2*": "C to 2 Ru; N to 1 Ru", "CH*": "C to 4 Ru", "NH2*": "N to 2 Ru"}, "along_the_path": {"before": {"eV_against_the_top_on_the_structures_mesh": -0.92, "parting_C1–N3_Å": 1.41, "bonded": "C to 2 Ru; N to 1 Ru"}, "top": {"eV_against_the_top_on_the_structures_mesh": 0.0, "parting_C1–N3_Å": 1.96, "bonded": "C to 3 Ru; N to 1 Ru"}, "after": {"eV_against_the_top_on_the_structures_mesh": -1.94, "parting_C1–N3_Å": 3.2, "bonded": "C to 3 Ru; N to 2 Ru"}}, "at_the_top": {"bonds_to_the_slab_Å": {"C1–Ru(s)": [1.99, 2.08, 2.17], "N3–Ru(s)": [2.01]}, "own_bonds_Å": {"C1–H2": 1.1, "N3–H4": 1.02, "N3–H5": 1.02}, "bader_charge_e": -0.54, "bader_charges_e": {"C1": -0.43, "H2": 0.08, "N3": -0.95, "H4": 0.38, "H5": 0.38}, "work_function_eV": {"clean": 4.87, "with_it": 4.41}, "d_band_centre_of_the_bonded_atoms_when_clean_eV": -1.39, "largest_move_of_a_slab_atom_Å": 0.11, "wavenumbers_cm-1": "439i 77 187 378 446 492 526 533 599 683 931 1467 2982 3383 3500", "structure_Å": "C1 0.00 0.00 0.93; H2 0.66 0.25 1.78; N3 -0.74 -1.54 1.89; H4 -1.46 -1.15 2.50; H5 0.03 -1.97 2.42; Ru(s) 1.09 -0.04 -0.84; Ru(s) -0.95 -1.65 -0.11; Ru(s) -1.27 1.15 -0.08"}}, "run_times": ["a search for a fragment's poses with the learned potential PET-MAD (85 atoms): 256 s on 16 vCPUs (Intel Xeon).", "a search for a step's saddles with the learned potential PET-MAD (85 atoms): 884 s on 16 vCPUs (AMD EPYC).", "rev-vdW-DF2 search for a saddle and its ends in our DFT code, with the learned potential PET-MAD choosing the steps (85 atoms): 1,216 s on 16 vCPUs (Intel Xeon).", "rev-vdW-DF2 relaxation of a slab in our DFT code (80 atoms): 45 s on 16 vCPUs (AMD EPYC).", "rev-vdW-DF2 single point on a slab in our DFT code, with a search for lower electronic states, 3 runs (80 to 85 atoms): 29 to 703 s each on 16 vCPUs (AMD EPYC, Intel Xeon).", "r²SCAN+rVV10 single point on a slab in our DFT code, with a search for lower electronic states, 2 runs (80 to 85 atoms): 156 to 172 s each on 16 vCPUs (AMD EPYC).", "optB88-vdW single point on a slab in our DFT code, with a search for lower electronic states, 2 runs (80 to 85 atoms): 54 to 71 s each on 16 vCPUs (AMD EPYC).", "RPBE single point on a slab in our DFT code, with a search for lower electronic states, 2 runs (80 to 85 atoms): 37 to 68 s each on 16 vCPUs (AMD EPYC, Intel Xeon).", "searches for saddles and their ends with a learned potential, and not DFT (85 atoms): 23 s on one shared H100.", "rev-vdW-DF2 force constants of an adsorbate by finite differences in our DFT code (85 atoms): 926 s on 16 vCPUs (Intel Xeon)."]}